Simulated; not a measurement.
{"formula": "HfIr6Ga5", "space_group": "Immm", "property": "electric field gradients and quadrupole couplings", "method": {"name": "r²SCAN", "program": "dft", "known_error": "These runs use's own PAW data, which differ from the ground state's."}, "notes": ["The gradients are for atoms at rest. Vzz is the tensor's principal value of largest size. A coupling is the size of eQVzz/h, for the isotope's tabulated quadrupole moment Q (Stone, IAEA, INDC(NDS)-0833, 2021). A site's number counts its element's sites in the structure's order.", "Spin–orbit coupling is left out, which can move the gradients at and beside Hf and Ir. In our tests it moved some heavy elements' by next to nothing, and Bi's in Bi₂Se₃ by over half."], "caution": "Some of these results are doubtful; see the notes after them.", "structure": {"cell": {"a": 4.162, "b": 6.693, "c": 12.449}, "sites": [["Hf", "2a", 0, 0, 0], ["Ir", "4h", 0, 0.2319, 0.5], ["Ir", "8l", 0, 0.2582, 0.1701], ["Ga", "2d", 0.5, 0, 0.5], ["Ga", "4i", 0, 0, 0.3296], ["Ga", "4j", 0.5, 0, 0.1618]], "relaxed_in": "r²SCAN", "starting_structure": "a calculated one from the Alexandria database"}, "values": {"sites": {"Hf": {"Vzz_1e21_V_per_m2": -5.55, "asymmetry": 0.48, "isotope": "177Hf", "quadrupole_coupling_size_MHz": 452, "highest_NQR_line_MHz": 94.6}, "Ir1": {"Vzz_1e21_V_per_m2": 7.6, "asymmetry": 0.77, "Vzz_axis": "along b", "isotope": "191Ir", "quadrupole_coupling_size_MHz": 150, "highest_NQR_line_MHz": 82.0}, "Ir2": {"Vzz_1e21_V_per_m2": 15.2, "asymmetry": 0.02, "Vzz_axis": "at 52° to its shortest bond (to Ga)", "isotope": "191Ir", "quadrupole_coupling_size_MHz": 299, "highest_NQR_line_MHz": 149}, "Ga1": {"Vzz_1e21_V_per_m2": -3.55, "asymmetry": 0.77, "isotope": "69Ga", "quadrupole_coupling_size_MHz": 14.7, "highest_NQR_line_MHz": 8.04}, "Ga2": {"Vzz_1e21_V_per_m2": -2.17, "asymmetry": 0.03, "isotope": "69Ga", "quadrupole_coupling_size_MHz": 8.98, "highest_NQR_line_MHz": 4.49}, "Ga3": {"Vzz_1e21_V_per_m2": 0.47, "asymmetry": 0.4, "isotope": "69Ga", "quadrupole_coupling_size_MHz": 1.92, "highest_NQR_line_MHz": 0.987}}}, "ground_state": {"method": "r²SCAN", "program": "dft", "energy_above_hull_meV_per_atom": 53, "magnetic_order": "none"}, "notes_on_the_results": {"notes": ["By Löwdin's projections in the DFT code, Ir1's d orbitals hold 8.10 electrons, and dxy + dx²−y² − (dxz + dyz)/2 − dz² is −0.08, with z along the axis of Vzz; Ir2's d orbitals hold 8.12 electrons, and dxy + dx²−y² − (dxz + dyz)/2 − dz² is −0.08, with z along the axis of Vzz. These counts move charge from anions to cations, so they compare only between sites with like neighbours, and to about 0.03 electron. A positive imbalance makes Vzz more positive, but uneven p orbitals, which aren't counted, often outweigh it.", "The gradient at Ir1 and Ir2 is less sure than the known error says.", "At Hf, Ga1, Ga2 and Ga3, a coarser mesh of k-points may change the gradient by up to a quarter, or by 0.04 × 10²¹ V/m² where it is small."]}, "run_times": {"this_property": ["r²SCAN single point with electric field gradients (12 atoms, 1,080 k-points): 75 s on 4 vCPUs (Intel Xeon).", "r²SCAN single point with electric field gradients on a coarser k-mesh as a check (12 atoms, 480 k-points): 76 s on 4 vCPUs (Intel Xeon).", "r²SCAN single point (12 atoms, 480 k-points): 67 s on 4 vCPUs (Intel Xeon).", "Together these used 15 vCPU-minutes."]}}